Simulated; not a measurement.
{"formula": "CsLi2OsBr8", "space_group": "P-1", "property": "effective masses", "method": {"name": "r²SCAN+rVV10 without spin–orbit coupling or phonons, as the bare bands' conductivity masses, averaged over each edge's carriers at 300 K", "program": "The DFT code and BoltzTraP2 26.3.1"}, "notes": ["A carrier's mass is the harmonic mean over directions.", "The distance to the next band is the least at one k-point, among the states within 0.1 eV of the edge.", "Spin–orbit coupling on its heavy atoms can change the masses markedly.", "The moments are held in their order, which a real crystal may have lost at 300 K. Another order, even of nearly the same energy, can halve or double a heavy mass.", "Values are capped at 50 mₑ. A heavier mass is only rough, and the interpolation's noise can make it far too light.", "The remaining notes are on the crystal's structure and ground state.", "Without a U, the gap in r²SCAN+rVV10 of a compound with moments on an open d shell can be several times too narrow.", "With spin–orbit coupling a gap in r²SCAN+rVV10 is usually too narrow, so it needn't be nearer the real one than the gap without.", "The magnetic orders were compared without spin–orbit coupling, which is strong on Os, and can change which is lowest.", "r²SCAN+rVV10 can choose the wrong magnetic order, or give one to a crystal that really has none."], "caution": "Some of these results are doubtful; see the notes after them.", "values": {"electron_mass_mₑ": 21, "electron_masses_by_direction_mₑ": {"at 4° from c": 9.2, "at 11° from the normal to the ac plane": "over 50", "at 6° from the normal to the bc plane": "over 50"}, "electron_density_of_states_mass_mₑ": 8.4, "effective_density_of_conduction_states_at_300_K_per_cm3": 6.1e+20, "distance_to_the_next_conduction_band_of_its_spin_eV": 0.07, "hole_mass_mₑ": 12, "hole_masses_by_direction_mₑ": {"at 18° from b": 6.1, "at 19° from the normal to the ab plane": 16, "at 13° from a": 30}, "hole_density_of_states_mass_mₑ": 13, "effective_density_of_valence_states_at_300_K_per_cm3": 1.2e+21, "distance_to_the_next_valence_band_of_its_spin_eV": 0.0}, "structure": {"cell": {"a": 6.558, "b": 6.784, "c": 8.286, "alpha": 74.59, "beta": 85.22, "gamma": 83.88}, "sites": [["Cs", "1a", 0, 0, 0], ["Li", "2i", 0.4659, 0.4697, 0.8319], ["Os", "1g", 0, 0.5, 0.5], ["Br", "2i", 0.0719, 0.5416, 0.7788], ["Br", "2i", 0.2135, 0.1751, 0.5504], ["Br", "2i", 0.2999, 0.6939, 0.3732], ["Br", "2i", 0.4718, 0.2131, 0.1059]], "relaxed_in": "r²SCAN+rVV10", "starting_structure": "a calculated one from the Alexandria database"}, "ground_state": {"method": "r²SCAN+rVV10", "program": "dft", "energy_above_hull_meV_per_atom": 49, "magnetic_order": "antiferromagnetic"}, "notes_on_the_results": {"notes": ["Electrons: 9.16 mₑ at 4° from c, 53 at 11° from the normal to the ac plane and 70 at 6° from the normal to the bc plane, with a harmonic mean of 21.1. Their density-of-states mass, with all bands and valleys, is 8.42 mₑ. At the edge's own wavevector, the next band of its spin lies 0.18 eV higher. Among the states within 0.1 eV of the edge, that vertical distance falls to about 0.07 eV.", "The gap of these bands, 0.70 eV, is well under HSE06's, 1.31, so their edges may be other states than the real ones, or have other shapes.", "The magnetic cell is twice as large as the crystal's primitive cell. That folds the bands, so the next band can be the same one, brought from another wavevector."], "on_the_method": {"known_error": "We have no test on magnets or on bands as narrow as its electrons' and holes', whose masses depend strongly on the functional, and whose real carriers often hop as small polarons."}}, "run_times": {"this_property": ["r²SCAN+rVV10 single point with band energies, 6 runs (24 atoms, 60 k-points, spin-polarised): from 28 s (bands at 1 k-point) to 4.4 min (bands at 297 k-points) on 16 vCPUs (Intel Xeon), summing to 14 min.", "BoltzTraP2, band interpolation and Boltzmann transport (24 atoms, 26 bands, 568 irreducible k-points): 6 s on 4 vCPUs (AMD EPYC).", "Together these used 3.6 vCPU-hours."]}}